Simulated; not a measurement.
{"formula": "Sc4Co2Ir", "space_group": "R-3m", "property": "relaxed structure and formation energy", "method": {"name": "r²SCAN", "program": "dft", "known_error": "On magnetic metals in our tests, it missed measured formation enthalpies by 0.08 eV per atom and volumes by 2% on average. Its competing phases and elements may have used any of our builds. Put on one zero, their energies agreed within 0.13 meV per atom in nine of ten, but about one magnetic run in fifty ended in another state."}, "notes": ["A learned potential took the relaxation's first steps, and DFT finished it. No distortion of lower symmetry was looked for, except any that an order of spins or orbitals brings, so the crystal may be unstable against one.", "The values with spin–orbit coupling rest on a further run, with no atom moved and the spins started along c. All the others leave it out.", "The hull is built from a list of measured and predicted phases of these elements, in the same method. Most of those were relaxed by a learned potential and then loosely by DFT, which in a few left the potential's cell as it was.", "In our tests the cohesive energies of 22 transition metals missed by 0.4 eV per atom on average, and a compound carries its elements' errors in proportion.", "The states at the Fermi level are averaged over about 0.1 eV.", "A label such as Sc1 counts that element's sites, in the structure's order.", "The formation energy is relative to hcp Sc (ferromagnetic in r²SCAN, unlike the real metal; the moments lower that metal by about 40 meV per Sc atom), ferromagnetic fcc Co (lower in r²SCAN than its usual form) and fcc Ir.", "Our list of phases has no other structure of this formula, so none was compared.", "r²SCAN puts the magnetic metals Cr, Fe and Co too low in energy beside many of their compounds, so one that has been made can seem unstable, most of all where that element is among its competing phases. In our tests, the formation energies of CoSb, Co₂P, Zr₂Co, HfCo₂, FeGe, FeSi and Cr₃Si lay about 0.1 to 0.2 eV per atom above measured ones, but those of Pt's alloys with Cr or Fe (CrPt₃, FePt, FePt₃ and Fe₃Pt) lay about as far below."], "caution": "Some of these results are doubtful; see the notes after them.", "structure": {"cell": {"a": 4.454, "c": 21.636}, "sites": [["Sc", "6c", 0, 0, 0.1269], ["Sc", "6c", 0, 0, 0.3785], ["Co", "6c", 0, 0, 0.2533], ["Ir", "3a", 0, 0, 0]], "relaxed_in": "r²SCAN", "before_relaxation": {"source": "a calculated one from the Alexandria database", "space_group": "R-3m", "cell": {"a": 4.442, "c": 21.661}, "sites": [["Sc", "6c", 0, 0, 0.1275], ["Sc", "6c", 0, 0, 0.3794], ["Co", "6c", 0, 0, 0.2529], ["Ir", "3a", 0, 0, 0]]}}, "values": {"formation_energy_eV_per_atom": -0.41, "energy_above_hull_meV_per_atom": 138, "cohesive_energy_eV_per_atom": 5.08, "band_gap_eV": 0.0, "states_at_fermi_level_per_eV_per_atom": 0.36, "unenhanced_sommerfeld_coefficient_mJ_per_K2_per_mol_of_atoms": 0.85, "density_g_per_cm3": 6.57, "volume_Å3_per_atom": 17.7, "magnetic_order": "antiferromagnetic", "kind_of_order_is_decided_in_this_method": true, "net_moment_μB_per_formula_unit": 0.0, "formation_energy_with_spin_orbit_eV_per_atom": -0.405, "band_gap_with_spin_orbit_eV": 0.0, "states_at_fermi_level_with_spin_orbit_per_eV_per_atom": 0.42, "dimensions_of_bonding": 3, "is_polar": false, "nearest_neighbours_Å": {"Sc–Co": 2.68, "Sc–Ir": 2.75}, "neighbours": {"Sc1": "4 Co (1 at 2.73 and 3 at 2.76 Å), 1 Ir at 2.75 Å and 6 Sc (3 at 3.09 and 3 at 3.12 Å)", "Sc2": "4 Co (3 at 2.68 and 1 at 2.71 Å), 3 Ir at 2.75 Å and 6 Sc (3 at 3.12 and 3 at 3.23 Å)", "Co": "8 Sc at 2.68 to 2.76 Å and 3 Ir at 3.10 Å", "Ir": "8 Sc at 2.75 Å and 6 Co at 3.10 Å"}, "lowest_mixture_of_other_formulas": [{"formula": "ScCo", "space_group": "Pm-3m", "share_of_atoms": 0.449, "formation_energy_eV_per_atom": -0.295, "structure_is_from": "the Materials Project"}, {"formula": "Sc11Ir4", "space_group": "Fm-3m", "share_of_atoms": 0.306, "formation_energy_eV_per_atom": -0.746, "structure_is_from": "the Materials Project"}, {"formula": "Sc2CoIr", "space_group": "Fm-3m", "share_of_atoms": 0.245, "formation_energy_eV_per_atom": -0.763, "structure_is_from": "the Materials Project"}], "energy_above_that_mixture_meV_per_atom": 138}, "notes_on_the_results": {"notes": ["Only some starts reach its moments, and DFT often gives such a metal moments that the real one lacks, so this one's may not be real.", "In its magnetic order, a distortion strains the crystal by up to 0.6% and shifts atoms by up to 0.01 Å, which is averaged out in the structure that is given."]}, "run_times": {"relaxation_and_ground_state": ["The learned potential PET-OMat, first guess at the structure, which DFT may not use (7 atoms): 10 s on 4 vCPUs (AMD EPYC).", "r²SCAN single point, 8 runs (7 atoms): from 8 s (392 k-points, light settings) to 24 s (392 k-points, spin-polarised, light settings) on 4 vCPUs (AMD EPYC), summing to 2.0 min.", "r²SCAN single point, 8 runs (14 atoms): from 7 s (196 k-points, light settings) to 32 s (196 k-points, spin-polarised, light settings) on 16 vCPUs, summing to 2.3 min.", "r²SCAN relaxation, 5 runs (spin-polarised): from 12 s (7 atoms, 338 k-points, 7 steps) to 20 s (14 atoms, 144 k-points, 6 steps) on 16 vCPUs (AMD EPYC), summing to 79 s.", "r²SCAN single point with band energies (14 atoms, 378 k-points, bands at 265 k-points, spin-polarised): 53 s on 16 vCPUs (AMD EPYC).", "r²SCAN single point with density of states (14 atoms, 80 k-points, 640-point k-mesh for the density of states, spin-polarised): 27 s on 16 vCPUs (AMD EPYC).", "r²SCAN+SOC single point with density of states (14 atoms, 80 k-points, 640-point k-mesh for the density of states): 88 s on 16 vCPUs (AMD EPYC).", "Together these used 1.9 vCPU-hours."]}}